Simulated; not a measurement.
{"formula": "VAu2Zn", "space_group": "P4/mmm", "property": "magnetocrystalline anisotropy and orbital moments", "method": {"name": "r²SCAN with spin–orbit coupling, in the projected form, by second variation, summed by tetrahedra", "program": "dft", "known_error": "On 20 ferromagnetic metals in our tests, given their measured structures and orders, it had the measured easy direction for 16 and the anisotropy constant within a factor of two for 10, but another order can reverse its sign. r²SCAN has no unique form for spins that can tilt. On 60 random magnets with small cells, in the DFT code but with smearing, older PAW data and coarser k-meshes, the spin–orbit part in its multicollinear form, which we trust less, differed from the projected form's by a median of 21%, and had the other sign for 6. In the projected form, second variation came within 10% of self-consistent runs for 56 of the 58 of those that had both."}, "notes": ["In the calculated order, spins are opposed in all of the V–V pairs at 2.97 Å and in none at 4.20 Å. The real crystal's pattern can be another.", "With so heavy an element, second variation can be a third off a self-consistent result.", "The anisotropy is for 0 K, and includes the dipolar energy. We haven't tested the orbital moments against measurements.", "The remaining notes are on the crystal's structure and ground state.", "r²SCAN can give a metal moments that are too large, or that the real one lacks, and can choose the wrong order."], "values": {"anisotropy_constant_MJ_per_m3": -1.79, "anisotropy_energy_meV_per_magnetic_atom": -0.71, "easy_plane_at_right_angles_to": "c", "direction_is_clear_of_the_k_point_error": true, "orbital_moments_μB": {"spins along c": {"V": 0.011}, "spins along a": {"V": 0.005}}}, "structure": {"cell": {"a": 2.97, "c": 7.209}, "sites": [["V", "1a", 0, 0, 0], ["Au", "2h", 0.5, 0.5, 0.2583], ["Zn", "1b", 0, 0, 0.5]], "relaxed_in": "r²SCAN", "starting_structure": "a calculated one from the Alexandria database"}, "ground_state": {"method": "r²SCAN", "program": "dft", "energy_above_hull_meV_per_atom": 0, "magnetic_order": "antiferromagnetic"}, "notes_on_the_results": {"notes": ["Spin–orbit coupling is added to the collinear state by second variation. In r²SCAN the spin moments within atomic spheres are V ±2.17 μB.", "The spins lie in the plane at right angles to c. Along c they cost 0.71 meV per magnetic atom more, so K = −1.79 MJ/m³, to within about 0.05 from the k-points and how they are summed.", "In meV per magnetic atom, the energy along a less that along c is made of −0.70 from spin–orbit coupling in second variation with smearing, −0.03 from removing the smearing and +0.02 from the dipolar fields between the atoms (without a sample's shape). Half the change in each element's spin–orbit energy is V −0.02, Au −0.64, Zn −0.01. That splits what two elements cause together equally between them, and would add up to the first part if second order were exact.", "Orbital moments are means over a site's atoms, projected on orthogonalised (Löwdin) atomic orbitals, in second variation, and positive where parallel to the atom's spin.", "The dipolar part is summed over the spin density of the run without spin–orbit coupling. It leaves out each atom's field on itself, taking an atom to be all the points that lie nearest to it. With touching spheres as the atoms, it would be +0.03 meV per magnetic atom, in place of +0.02.", "In its projected form, r²SCAN sees the spin density only along the direction that is being tested, so a tilt of the spins away from that direction has no exchange field.", "The finest k-mesh has 3,240 points. The directions' energies are summed on it by tetrahedra, which have no smearing but converge more slowly with the k-mesh. The density, the spin and orbital moments and the elements' shares have a Gaussian smearing of 0.1 eV. The PAW data and the cutoff, of 462 eV, are the defaults of the DFT code."]}, "run_times": {"this_property": ["r²SCAN single point (8 atoms, 405 k-points, spin-polarised): 26 s on 4 vCPUs (Intel Xeon).", "NumPy and SciPy, dipolar sum over the spin density: 6 s on 4 vCPUs (Intel Xeon).", "r²SCAN single point with force-theorem magnetic anisotropy, continued from the converged state (8 atoms, 405 k-points, 3,240-point k-mesh for the non-self-consistent bands, spin-polarised): 5.1 min on 4 vCPUs (Intel Xeon).", "Together these used 23 vCPU-minutes."]}}